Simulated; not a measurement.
{"formula": "RbKAs2P", "space_group": "Fmmm", "property": "band gap", "method": {"name": "HSE06, without phonons or spin–orbit coupling, but for the values that name the coupling", "program": "dft", "known_error": "In our tests on 27 semiconductors to which it gave under 1 eV, HSE06 missed the measured gap by 0.2 eV on average."}, "notes": ["Coordinates of k are in the reciprocal axes of the conventional cell."], "values": {"band_gap_eV": 0.98, "gap_type": "direct", "valence_top_at": "zone-boundary point k = (0, 1, 0)", "conduction_bottom_at": "zone-boundary point k = (0, 1, 0)", "least_direct_gap_eV": 0.98, "band_gap_with_spin_orbit_eV": 0.98}, "structure": {"cell": {"a": 8.987, "b": 9.807, "c": 14.336}, "sites": [["Rb", "8h", 0, 0.23, 0], ["K", "8f", 0.25, 0.25, 0.25], ["As", "16n", 0.2193, 0, 0.4164], ["P", "8i", 0, 0, 0.3368]], "relaxed_in": "r²SCAN+rVV10", "starting_structure": "a calculated one from the Open Quantum Materials Database"}, "ground_state": {"method": "r²SCAN+rVV10", "program": "dft", "energy_above_hull_meV_per_atom": 23, "band_gap_eV": 0.64, "magnetic_order": "none"}, "notes_on_the_results": {"notes": ["Spin–orbit coupling doesn't change the gap in r²SCAN on this structure, and so is taken not to change HSE06's."]}, "run_times": {"this_property": ["HSE06 single point with band energies (10 atoms, 45 k-points, bands at 5 k-points): 27 s on 16 vCPUs (Intel Xeon).", "r²SCAN single point, 2 runs (10 atoms): 9 s (32 k-points) and 23 s (147 k-points) on 4 vCPUs (Intel Xeon).", "r²SCAN single point with band energies (10 atoms, 75 k-points, bands at 72 k-points): 11 s on 16 vCPUs (Intel Xeon).", "r²SCAN single point with band energies, 3 runs (10 atoms, 75 k-points): from 17 s (bands at 10 k-points) to 21 s (bands at 17 k-points) on 4 vCPUs (Intel Xeon), summing to 58 s.", "r²SCAN+SOC single point with band energies (10 atoms, 45 k-points, with a search for the band edges over many further k-points): 19 s on 16 vCPUs (Intel Xeon).", "Together these used 21 vCPU-minutes.", "Of these, the runs added for a study of the band edges with spin–orbit coupling (methods run: r²SCAN, r²SCAN+SOC) used 14 vCPU-minutes.", "A calculation may also rest on runs that weren't added for it."]}}